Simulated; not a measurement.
{"formula": "Cs3PbCe3Te8", "space_group": "R-3m", "property": "band gap", "method": {"name": "HSE06, without phonons or spin–orbit coupling", "program": "dft", "known_error": "In our tests HSE06 and r²SCAN disagreed on which magnets are half-metals, as on Co₂MnSi and Co₂FeSi, and we have no test of one spin's gap against measurement."}, "notes": ["HSE06 exaggerates a metal's splitting of the spins, and can make a half-metal of one that really has no such gap, or no moments.", "The calculation keeps the crystal's symmetry, so it could miss a gap that needs orbitals or charges to order, or atoms to pair.", "The remaining notes are on the crystal's structure and ground state.", "r²SCAN leaves the 4f electron of trivalent Ce at the Fermi level, which can make an insulator a metal. A partly filled 4f shell has several states in r²SCAN, and a calculation can end in one that is up to 0.1 eV per atom above the lowest.", "r²SCAN+rVV10 can give a metal moments that are too large, or that the real one lacks, and can choose the wrong order."], "caution": "The crystal's structure or ground state is in some doubt; see the notes after the results.", "values": {"band_gap_eV": 0.0, "gap_of_one_spin_eV": 2.44, "sizes_of_the_largest_moments_within_atomic_spheres_μB": {"Ce": 1.01, "Te": 0.18}}, "structure": {"cell": {"a": 9.16, "c": 26.601}, "sites": [["Cs", "9d", 0.5, 0, 0.5], ["Pb", "3a", 0, 0, 0], ["Ce", "9e", 0.5, 0, 0], ["Te", "6c", 0, 0, 0.2687], ["Te", "18h", 0.1587, 0.8413, 0.602]], "relaxed_in": "r²SCAN+rVV10", "starting_structure": "a calculated one from the Alexandria database"}, "ground_state": {"method": "r²SCAN+rVV10", "program": "dft", "energy_above_hull_meV_per_atom": 80, "band_gap_eV": 0.0, "magnetic_order": "ferromagnetic"}, "notes_on_the_results": {"notes": ["It is a half-metal in HSE06: the majority spin has a gap of 2.44 eV, with the Fermi level about 0.1 eV above the gap's lower edge.", "In r²SCAN+rVV10 it is a half-metal too.", "HSE06's run for the gap ends with other moments than the ground state's: the net moment per formula unit goes from 1.00 to 3.00 μB, the moment on one Ce goes from 0.06 to 0.83 μB and some moments are opposed to the others.", "The remaining notes are on the crystal's structure and ground state.", "In its magnetic order, a distortion shifts atoms by up to 0.03 Å, which is averaged out in the structure that is given.", "The ground state's Fermi level lies less than 0.1 eV below a gap of about 0.3 eV, with 1 hole between them for every 15 atoms."]}, "run_times": {"this_property": ["HSE06 single point with band energies, 2 runs (15 atoms, 3×3×3 k-mesh, bands at 8 k-points, spin-polarised): 24 to 38 min each on 32 vCPUs (AMD EPYC).", "PBEsol+U single point, with its SCF unconverged (15 atoms, 6 k-points, spin-polarised): 75 s on 4 vCPUs (AMD EPYC).", "PBEsol+U single point, 2 runs (15 atoms, 6 k-points, spin-polarised): 27 s to 5.5 min each on 4 vCPUs (AMD EPYC).", "PBEsol+U search for the lowest filling of the orbitals (15 atoms, 6 k-points, spin-polarised, light settings): 61 s on 4 vCPUs (AMD EPYC).", "Together these used 34 vCPU-hours."]}}